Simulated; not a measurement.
{"formula": "Ag2Ga2Te3S", "space_group": "C2", "property": "Seebeck coefficient against doping and temperature", "of": {"carriers": "holes"}, "method": {"name": "Boltzmann equation at a constant relaxation time, on HSE06's bands with spin–orbit coupling, as our own script fitted them to its levels and r²SCAN's", "program": "The DFT code and BoltzTraP2 26.3.1", "known_error": "In our tests on 16 doped crystals with gaps under 1 eV in r²SCAN, it missed 66 measured coefficients by 20 μV/K in the median, and nine in ten by under 70."}, "notes": ["BoltzTraP2 interpolated the bands from 193 k-points that symmetry leaves distinct, and misses further points near the edges by about 2 meV.", "Each mass is that of one parabolic band with as many holes and the same conductivity or Seebeck coefficient.", "The values without an axis are for grains of all orientations side by side. In so low a symmetry the axes are the conductivity's principal ones, which are found anew at each doping and temperature.", "While one sign of carrier conducts, the coefficient depends on how the relaxation time changes with energy, and not on its length. The second set of values has scattering in proportion to the density of states, which in doped crystals missed measurements by more, nearly always falling short, and sometimes had the wrong sign.", "Doping only moves the Fermi level in the static crystal's bands, which is crude at 10²¹ per cm³. Phonon drag and polarons are left out, and whether the crystal can be so doped or so heated isn't calculated.", "The remaining notes are on the crystal's structure and ground state.", "r²SCAN+rVV10 puts Cu's and Ag's filled d levels too high, so such a compound's gap is typically 0.6 to 1.1 eV too narrow, and can close.", "With spin–orbit coupling a gap in r²SCAN+rVV10 is usually too narrow, so it needn't be nearer the real one than the gap without."], "caution": "Some of these results are doubtful; see the notes after them.", "structure": {"cell": {"a": 12.958, "b": 6.262, "c": 6.096, "beta": 116.7}, "sites": [["Ag", "4c", 0.1103, 0, 0.8224], ["Ga", "4c", 0.1204, 0.469, 0.3841], ["Te", "2a", 0, 0.7094, 0], ["Te", "4c", 0.2462, 0.2209, 0.2574], ["S", "2b", 0, 0.276, 0.5]], "relaxed_in": "r²SCAN+rVV10", "starting_structure": "a calculated one, made by putting other elements into a structure from the Materials Project or the Crystallography Open Database and relaxing it with the learned potential PET-OMat"}, "values": {"net_doping_per_cm3": [1e+18, 1e+19, 1e+20, 1e+21], "seebeck_coefficient_microvolt_per_K": {"300 K": [387, 208, 100, 46], "600 K": [539, 347, 189, 85], "900 K": [633, 437, 256, 114]}, "seebeck_coefficient_with_scattering_by_density_of_states_microvolt_per_K": {"300 K": [295, 118, 24, 1], "600 K": [417, 225, 75, 6], "900 K": [499, 305, 130, 20]}, "seebeck_coefficient_by_axis_microvolt_per_K": {"best conducting": {"300 K": [370, 190, 81, 51], "600 K": [508, 317, 162, 94], "900 K": [602, 407, 229, 124]}, "second": {"300 K": [415, 233, 108, 46], "600 K": [559, 365, 197, 85], "900 K": [663, 466, 281, 114]}, "third": {"300 K": [400, 224, 122, 40], "600 K": [571, 379, 217, 75], "900 K": [643, 447, 261, 103]}}, "conductivity_over_relaxation_time_1e18_per_ohm_m_s": {"300 K": [0.063, 0.58, 4.2, 30], "600 K": [0.046, 0.45, 3.9, 28], "900 K": [0.036, 0.36, 3.3, 24]}, "conductivity_over_relaxation_time_by_axis_1e18_per_ohm_m_s": {"best conducting": {"300 K": [0.11, 0.94, 5.6, 34], "600 K": [0.063, 0.6, 4.7, 31], "900 K": [0.043, 0.42, 3.7, 27]}, "second": {"300 K": [0.043, 0.43, 3.9, 29], "600 K": [0.038, 0.38, 3.6, 27], "900 K": [0.033, 0.32, 3.2, 23]}, "third": {"300 K": [0.041, 0.38, 3.3, 28], "600 K": [0.036, 0.35, 3.4, 26], "900 K": [0.032, 0.32, 3.1, 22]}}, "undoped_seebeck_coefficient_microvolt_per_K": {"900 K": -496}, "undoped_seebeck_coefficient_with_scattering_by_density_of_states_microvolt_per_K": {"900 K": -738}, "undoped_seebeck_coefficient_by_axis_microvolt_per_K": {"best conducting": {"900 K": -548}, "second": {"900 K": -426}, "third": {"900 K": -507}}, "undoped_conductivity_over_relaxation_time_1e18_per_ohm_m_s": {"900 K": 0.001}, "undoped_conductivity_over_relaxation_time_by_axis_1e18_per_ohm_m_s": {"best conducting": {"900 K": 0.0011}, "second": {"900 K": 0.00097}, "third": {"900 K": 0.00095}}, "undoped_carriers_of_each_sign_per_cm3": {"900 K": 5000000000000000.0}, "fermi_level_below_the_valence_band_top_eV": {"300 K": [-0.05, 0.02, 0.13, 0.34], "600 K": [-0.18, -0.05, 0.09, 0.32], "900 K": [-0.34, -0.16, 0.03, 0.28]}, "conductivity_mass_in_electron_masses": {"300 K": [0.45, 0.49, 0.66, 0.93], "600 K": [0.62, 0.63, 0.73, 1.0], "900 K": [0.79, 0.79, 0.85, 1.2]}, "seebeck_mass_in_electron_masses": {"300 K": [0.44, 0.48, 0.77, 1.5], "600 K": [0.71, 0.74, 0.94, 1.5], "900 K": [0.98, 1.0, 1.1, 1.4]}, "highest_power_factor_over_relaxation_time_1e10_W_per_m_K2_s": {"300 K": 6.4, "600 K": 21, "900 K": 33}, "doping_at_that_power_factor_per_cm3": {"300 K": 1e+21, "600 K": 7e+20, "900 K": 7e+20}, "seebeck_coefficient_at_that_power_factor_microvolt_per_K": {"300 K": 46, "600 K": 99, "900 K": 138}, "with_a_coefficient_of_at_least_100_microvolt_per_K": {"highest_power_factor_over_relaxation_time_1e10_W_per_m_K2_s": {"300 K": 4.2, "600 K": 21}, "doping_at_that_power_factor_per_cm3": {"300 K": 1e+20, "600 K": 7e+20}, "seebeck_coefficient_at_that_power_factor_microvolt_per_K": {"300 K": 101, "600 K": 100}}, "gap_of_these_bands_eV": 1.32}, "ground_state": {"method": "r²SCAN+rVV10", "program": "dft", "energy_above_hull_meV_per_atom": 20, "magnetic_order": "none"}, "notes_on_the_results": {"notes": ["The bands are r²SCAN's, corrected by a fit to HSE06's own levels at 39 k-points. Near the edges the fit misses a point that is left out of it by about 3 meV, on average.", "The bands have a gap of 1.32 eV, against a gap of 0.86 eV in r²SCAN with spin–orbit coupling.", "Within 0.3 eV of their top, the valence bands have maxima at Γ (one valley) and at Γ (one valley, 0.16 eV lower).", "The undoped values hang on the gap, and the coefficient above all on the assumption that electrons and holes have the same relaxation time. At 900 K they hold only for a perfect crystal, since a real one's defects can outnumber so few carriers. At 300 and 600 K the gap is too wide for the sums to give them.", "The highest power factor is sought among the dopings of 10¹⁷ to 10²¹ per cm³ that give the coefficient the carriers' own sign, and leave the Fermi level within 0.5 eV of the gap. At 300 K it is still rising at one of those limits. At 300 and 600 K its coefficient is under 100 μV/K in size, so the carriers' own conduction of heat would leave a poor thermoelectric."]}, "run_times": {"this_property": ["r²SCAN single point, 2 runs (8 atoms): 10 s (48 k-points) and 20 s (180 k-points) on 4 vCPUs (AMD EPYC).", "r²SCAN single point with band energies (8 atoms, 120 k-points, bands at 157 k-points): 14 s on 16 vCPUs (AMD EPYC).", "r²SCAN single point with band energies (8 atoms, 120 k-points, bands at 5 k-points): 17 s on 4 vCPUs (AMD EPYC).", "r²SCAN+SOC single point with band energies, 5 runs (8 atoms, 96 k-points): from 14 s (bands at 12 k-points) to 98 s (bands at 97 k-points) on 16 vCPUs (AMD EPYC), summing to 3.7 min.", "Gaussian-process model of a hybrid's correction to the bands, 3 runs: 1 s each on 4 vCPUs (AMD EPYC), summing to 3 s.", "HSE06+SOC single point with band energies, 2 runs (8 atoms, 16 k-points, light settings): 3.2 min (bands at 14 k-points) and 3.4 min (bands at 18 k-points) on 16 vCPUs (AMD EPYC).", "BoltzTraP2, band interpolation and Boltzmann transport (8 atoms, 10 bands, 193 irreducible k-points): 17 s on 4 vCPUs (AMD EPYC).", "BoltzTraP2, band interpolation and search for valleys (8 atoms, 10 bands, 193 irreducible k-points): 12 s on 4 vCPUs (AMD EPYC).", "Together these used 2.9 vCPU-hours."]}}